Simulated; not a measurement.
{"formula": "CsPaF6", "space_group": "R-3", "property": "refractive index and optical absorption", "method": {"name": "r²SCAN by independent particles, moved to HSE06's gap, without excitons, local fields, phonons or spin–orbit coupling", "program": "dft", "known_error": "In our tests on 54 crystals with direct gaps over 1.2 eV, it missed the refractive index measured below the gap by 3% on average, while Abbe numbers were about a quarter too high, and absorption near the edge was often only half the measured."}, "notes": ["If p, d or f levels of Pa form a band edge, spin–orbit coupling mixes them, which can brighten a weak or forbidden transition, though not one that parity forbids, and can shrink the spread between polarisations. r²SCAN misplaces the f levels of Pa, so the transitions from or to them are unreliable.", "The onsets share the error of HSE06's gap. In our three tests on gaps that end in an empty f level, HSE06 without spin–orbit coupling lay 0 to 1.1 eV above the measured optical gap.", "Coordinates of k are in the reciprocal axes of the conventional cell.", "The remaining notes are on the crystal's structure and ground state.", "Few compounds of Pa have been made, so a missing competing phase is likelier than usual.", "Where empty 5f levels set the gap, that in r²SCAN can be far narrower than a hybrid functional's, and we haven't tested it against measurement.", "With spin–orbit coupling a gap in r²SCAN is usually too narrow, so it needn't be nearer the real one than the gap without."], "caution": "Some of these results are doubtful; see the notes after them.", "values": {"refractive_index_at_long_wavelengths": 1.51, "electronic_permittivity": 2.27, "refractive_index_at_589_nm": 1.52, "refractive_index_at_589_nm_by_polarisation": {"across c": 1.51, "along c": 1.53}, "birefringence_at_long_wavelengths": 0.021, "birefringence_at_589_nm": 0.022, "abbe_number": 73, "onset_of_direct_absorption_at_1_per_μm_eV": 6.98, "onset_above_band_gap_eV": 0.25, "onset_of_direct_absorption_at_10_per_μm_eV": 7.88, "direct_absorption_at_589_nm_per_μm": 0, "efficiency_of_an_ideal_solar_cell_0.5_μm_thick_by_direct_absorption_percent": 0.0}, "structure": {"cell": {"a": 8.014, "c": 8.331}, "sites": [["Cs", "3a", 0, 0, 0], ["Pa", "3b", 0, 0, 0.5], ["F", "18f", 0.0439, 0.2274, 0.653]], "relaxed_in": "r²SCAN", "starting_structure": "a guess, made by putting other elements into another crystal's structure, and relaxing or resizing it with learned potentials"}, "ground_state": {"method": "r²SCAN", "program": "dft", "energy_above_hull_meV_per_atom": 35, "magnetic_order": "none"}, "notes_on_the_results": {"notes": ["Every transition is moved up by 1.86 eV, which makes the least direct gap 6.74 eV, as in HSE06. That is also its band gap, to within 0.02 eV.", "The transition across r²SCAN's least direct gap, at the zone-boundary point k = (0.5, 0.5, 0), is forbidden or nearly so: its Kane energy 2|p|²/m is under 0.01 eV. No transition at that point up to 3.0 eV higher has a mean Kane energy of 1 eV.", "Some polarisation reaches 1 per μm at 6.97 eV, but from 7.05 to 7.35 eV none does, and only at 7.38 eV do they all. By axis, it is first reached at 6.97 eV across c and 7.38 eV along c. In between, the strongest absorption falls back to 0.00 per μm, at 7.25 eV.", "Up to 14 eV, the mean ε₂, smoothed by 0.1 eV, has 6 peaks, of which the lowest in energy and the most prominent are 2.8 at 8.0 eV, 2.8 at 9.9 eV, 2.6 at 10.9 eV and 3.2 at 12.8 eV.", "Spin–orbit coupling, which is left out, narrows the least direct gap by 0.32 eV, and may move the onsets by as much.", "A weaker band lies below the main absorption, and the onset at 1 per μm may be either's.", "The remaining notes are on the crystal's structure and ground state.", "The crystal lies 35 meV per atom above another structure of this formula, one from our own calculations in space group Cmme."]}, "run_times": {"this_property": ["HSE06 single point with band energies (8 atoms, 54 k-points, bands at 3 k-points): 35 s on 16 vCPUs (AMD EPYC).", "r²SCAN single point with independent-particle optics (8 atoms, 128 k-points, 75 bands, k·p interpolation between the k-points): 30 s on 4 vCPUs (Intel Xeon).", "r²SCAN single point with independent-particle optics (8 atoms, 128 k-points, 1 k-point for the optics, 31 empty bands): 10 s on 4 vCPUs (AMD EPYC).", "Together these used 12 vCPU-minutes."]}}